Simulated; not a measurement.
{"formula": "Ba2AlSi", "space_group": "Amm2", "property": "optical response and colour of a metal", "method": {"name": "r²SCAN", "program": "dft", "known_error": "In our tests on 21 metals, its reflectance near 633 nm missed the measured one by 4 percentage points in the median, but by 19 to 28 in copper, TiN and AuAl₂, and in an earlier test by 38 in VN."}, "notes": ["The spectrum is that of independent particles, without local fields or spin–orbit coupling. The free electrons' damping isn't calculated, but taken as 0.1 eV. The transitions between bands are smeared by 0.1 eV, and their lifetimes, which would smooth peaks and dips, are left out.", "A reflectance is a flat surface's at normal incidence, and the colour is that of its mirror reflection in daylight. They and ε are means over polarisations. The film is free-standing and has that mean ε, and the sunlight is AM1.5G. The sphere is far smaller than the wavelength, and a value for a range is a mean over photon energy. The dip is the lowest clear local minimum from 390 to 750 nm, and its place is only rough.", "These are the figures of the magnetic order that is given, and can change much with that order. The plasma energy and colour can be far off if the moments are false.", "The lowest plasmon is taken as the first energy at which ε₁ rises through zero with an ε₂ under 2, or under 5 if that zero is sharp. The strongest peak of energy loss can lie far higher. Over 8 eV ε₁ often grazes zero, so the plasmon can be many eV wide, and another zero could have counted. Its energy hasn't been tested against measurement."], "caution": "The crystal's structure or ground state is in some doubt; see the notes after the results.", "structure": {"cell": {"a": 4.329, "b": 5.08, "c": 12.651}, "sites": [["Ba", "2a", 0, 0, 0], ["Ba", "2b", 0.5, 0, 0.281], ["Al", "2a", 0, 0, 0.6924], ["Si", "2b", 0.5, 0, 0.5799]], "relaxed_in": "r²SCAN", "starting_structure": "a calculated one from the Alexandria database"}, "values": {"unscreened_plasma_energy_of_free_electrons_eV": 1.66, "least_unscreened_plasma_energy_over_polarisations_eV": 0.74, "polarisation_of_plasmon_and_onset": "along a", "lowest_plasmon_eV": 9.87, "interband_onset_eV": null, "reflectance_percent": {"450 nm": 44, "550 nm": 39, "633 nm": 39, "650 nm": 40}, "permittivity_at_633_nm": {"ε1": 5.9, "ε2": 12}, "dip_in_reflectance": {"wavelength_nm": 610, "reflectance_percent": 38}, "interband_ε2": {"0.5 eV": 8.9, "0.75 eV": 12, "1 eV": 13, "1.25 eV": 14, "1.5 eV": 14, "2 eV": 12, "3 eV": 12, "5 eV": 5.4}, "colour_CIELAB": {"L*": 69, "a*": 1, "b*": -4, "C*": 5}, "sunlight_absorbed_by_an_opaque_piece_percent": 58, "daylight_through_a_10_nm_film_percent": 35, "width_of_hyperbolic_range_eV": 0.0, "absorption_of_a_small_sphere_in_water_um2_per_um3": {"400 to 700 nm": 15, "700 to 1350 nm": 4.9}, "mean_interband_ε2_from_800_to_2500_nm": 13}, "ground_state": {"method": "r²SCAN", "program": "dft", "energy_above_hull_meV_per_atom": 34, "magnetic_order": "ferromagnetic", "kind_of_order_is_decided_in_this_method": false}, "notes_on_the_results": {"notes": ["The free electrons' plasma energy is 1.66 eV (2.1 along a, 1.8 along b and 0.7 along c). The plasmon is given for light polarised along a, where the crystal conducts best. That polarisation's ε₁ first rises through zero at 0.37 eV, but with an ε₂ of 12 that is too damped to count as a plasmon. The lowest zero that is sharp, or has little loss, is the plasmon at 9.87 eV.", "Up to 8 eV, the mean ε₂ of the transitions between bands has local peaks of 15 at 1.6 eV and 13 at 2.8 eV. For light polarised along a, the ε₂ of the transitions between bands is already over 1 at 0.3 eV, the lowest energy that is looked at, so no onset is given. A clear window, in which it stays under 1 just above the plasmon, is looked for only where the plasmon lies under 5 eV.", "At 633 nm, depending on the polarisation, it reflects 35% along a, 37% along b and 44% along c, a contrast of 9 points.", "The absorption of a small sphere of it in water has no strong, clear peak between 0.5 and 5 eV, but rises to 98 μm² per μm³ by 5 eV. The sphere's plasmon needs ε₁ near −3.5 and a small ε₂.", "From 2.87 eV to 4.43 eV, ε₁ is negative for one polarisation and positive for another, and that is the widest of several such stretches. But to count as hyperbolic it has to be larger in size than ε₂ in both, and no such range is 0.05 eV wide. Within that stretch it comes nearest at 3.28 eV, where ε is −3.5 + 9.6i along a, 2.8 + 8.3i along b and 0.28 + 11i along c.", "The remaining notes are on the crystal's structure and ground state.", "The magnetic order is undecided, since no order with opposed spins was tried. DFT often gives a metal weak moments that the real one lacks, so this one's may not be real."]}, "run_times": {"this_property": ["r²SCAN single point with independent-particle optics (4 atoms, 1,536 k-points, 768-point k-mesh for the optics, 62 bands, k·p interpolation between the k-points, spin-polarised): 48 s on 16 vCPUs (AMD EPYC)."]}}